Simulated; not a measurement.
{"formula": "CuAm3GeS7", "space_group": "P6_3", "property": "Bader charges", "method": {"name": "r²SCAN, with Bader's analysis of the density", "program": "our DFT code", "known_error": "In our tests on over 100 crystals, our DFT code's and VASP's mean charges of an element differed by 0.01 e in the median, and by about 0.3 e at most, in perchlorates, where our DFT code's match a calculation with all the electrons."}, "notes": ["Sites are numbered by element in the order of the structure's list, and are given only where an element's atoms differ by 0.05 e or more.", "A Bader charge is not an oxidation state: in a salt it's usually smaller, and in an alloy it also counts how the atoms share the space.", "Our own script averages the atoms' charges, and gives any maximum of the density on a bond between two like atoms of a non-metal or metalloid to those atoms.", "Electrons between the atoms, as in an electride, count as an atom's unless the density has a maximum there.", "The values leave out spin–orbit coupling.", "The remaining notes are on the crystal's structure and ground state.", "Nearly all the compounds of Am from which the hull is built are copies of like elements' compounds, so a missing competing phase is likelier than usual.", "A partly filled 5f shell has several states in r²SCAN, and a calculation can end in one that is up to 0.1 eV per atom above the lowest, with another gap and another ranking of the magnetic orders. In our tests against measurement, r²SCAN bound trivalent americium too weakly, by about 0.8 eV for each Am atom, and tetravalent by 0.4. So it can make americium divalent where it really isn't.", "The ground state's moments on americium are the spins alone, without the orbital moments that spin–orbit coupling brings. In trivalent americium, the usual kind, the orbital moment cancels the spin, so americium may really have no moment.", "r²SCAN puts the filled 5f levels of americium too high and the empty ones too low, which can close a gap, and then makes its magnetic order unreliable.", "r²SCAN can give a metal moments that are too large, or that the real one lacks, and can choose the wrong order."], "caution": "The crystal's structure or ground state is in some doubt; see the notes after the results.", "values": {"mean_charges_e": {"Cu": 0.44, "Am": 1.76, "Ge": 1.43, "S": -1.02}, "charges_of_unlike_sites_e": {"S1": -1.0, "S2": -1.07, "S3": -0.98}, "mean_basin_volumes_Å3": {"Cu": 12.6, "Am": 20.0, "Ge": 11.9, "S": 24.7}}, "structure": {"cell": {"a": 10.091, "c": 5.845}, "sites": [["Cu", "2a", 0, 0, 0], ["Am", "6c", 0.1245, 0.3557, 0.4732], ["Ge", "2b", "1/3", "2/3", 0.891], ["S", "2b", "1/3", "2/3", 0.2637], ["S", "6c", 0.0881, 0.2499, 0.9903], ["S", "6c", 0.1038, 0.5848, 0.7364]], "relaxed_in": "r²SCAN", "starting_structure": "a guess, made by putting other elements into another crystal's structure, with its cell estimated from like compounds, by learned potentials and a fit to DFT's volumes"}, "ground_state": {"method": "r²SCAN", "program": "our DFT code", "energy_above_hull_meV_per_atom": 0, "magnetic_order": "ferromagnetic"}, "notes_on_the_results": {"notes": ["The remaining notes are on the crystal's structure and ground state.", "Spin–orbit coupling takes the ground state's density of states at the Fermi level from 0.42 to 0.59 per eV per atom. So large a change may come from a sharp peak, and is then unreliable."]}, "run_times": {"this_property": ["Our DFT code, r²SCAN single point with Bader charges (24 atoms, 324 k-points, spin-polarised): 2.9 min on 16 vCPUs (AMD EPYC)."]}}